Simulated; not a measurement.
{"formula": "Mo2N", "space_group": "I4_1/amd", "property": "the elastic constants, and the bulk, shear and Young's moduli, in a hybrid", "method": {"name": "small strains in a hybrid, starting from the crystal as relaxed in r²SCAN0", "program": "dft", "run_in": "r²SCAN0", "as_run": ["The DFT code strained the relaxed crystal in r²SCAN0. Its stresses are corrected for a coarse k-mesh by runs of r²SCAN. r²SCAN has next to no gap there, so a second coarse mesh checks that correction. With unscreened exchange a metal's shear constants may be further off."], "in_general": "The crystal is strained slightly along each independent direction, in the hybrid that relaxed it and its own magnetic order. Each cell's atoms are relaxed on a coarse k-mesh, and r²SCAN's change of stress on a fine one corrects for that, except in a magnetic or correlated insulator, or where a strain nearly closes r²SCAN's gap. The moduli are Hill's means at 0 K. The DFT code relaxes the crystal and each strained cell's atoms, and gives the stresses. Our own scripts combine them and fit the constants.", "caveats": ["Those differ slightly, which adds to the error of any difference between the runs, and can by itself fail a check."]}, "notes": ["The DFT code strained the relaxed crystal in r²SCAN0. Its stresses are corrected for a coarse k-mesh by runs of r²SCAN. r²SCAN has next to no gap there, so a second coarse mesh checks that correction. With unscreened exchange a metal's shear constants may be further off."], "caution": "Some of these results are doubtful; see the notes after them.", "structure": {"origin_choice": 2, "cell": {"a": 4.22, "c": 7.86}, "sites": [["Mo", "8e", 0, 0.25, 0.1387], ["N", "4a", 0, 0.75, 0.125]], "relaxed_in": "r²SCAN0", "starting_structure": "a measured one from the Crystallography Open Database"}, "values": {"bulk_modulus_in_GPa": 354, "shear_modulus_in_GPa": 100, "Young's_modulus_in_GPa": 275}, "notes_on_the_results": {"notes": ["Elastic constants in GPa (atoms relaxed under strains of about 2%, x along a and y in the plane of a and b): C₁₁ = 606, C₁₂ = 179, C₁₃ = 299, C₃₃ = 430, C₄₄ = 55.5, C₆₆ = 185.", "A polycrystal, by Hill's mean: bulk modulus 354 GPa, shear modulus 100 GPa, Young's modulus 275 GPa, Poisson's ratio 0.37. The crystal is so anisotropic that the mean is only a rough guide, since Reuss's and Voigt's bounds put the shear modulus between 84.0 and 117 GPa.", "The constants are rough, as the different strains' results disagree by up to 53 GPa.", "A strain moves atoms by up to 0.08 Å, so a constant may depend on the strain's size.", "With 245 k-points on the coarse mesh in place of 216, the bulk and shear moduli are 353 and 106 GPa, and single strains' stiffnesses move by up to 25%.", "Held at r²SCAN0's lattice and not its own, and with its atoms relaxed, r²SCAN gives a bulk modulus of 354 GPa and a shear modulus of 103 GPa."], "on_the_method": {"caveats": ["The constants are rough, as the different strains' results disagree by up to 53 GPa.", "With 245 k-points on the coarse mesh in place of 216, the bulk and shear moduli are 353 and 106 GPa, and single strains' stiffnesses move by up to 25%."]}}, "run_times": {"this_calculation": ["r²SCAN relaxation in a fixed cell for the elastic constants, 5 runs (6 atoms, 16×16×16 k-mesh): from 25 s (4 steps) to 3.2 min (9 steps) on 16 vCPUs, summing to 5.8 min.", "r²SCAN0 relaxation in a fixed cell for the elastic constants, 4 runs (6 atoms, 6×6×6 k-mesh): from 1.7 min (4 steps) to 6.4 min (17 steps) on 16 vCPUs (AMD EPYC), summing to 14 min.", "r²SCAN single point for the elastic constants, 8 runs (6 atoms): from 3 s (6×6×6 k-mesh) to 4 s (245 k-points) on 4 vCPUs (AMD EPYC), summing to 28 s.", "r²SCAN single point for the elastic constants, 4 runs (6 atoms, 16×16×16 k-mesh): 6 to 14 s each on 16 vCPUs (AMD EPYC), summing to 37 s.", "r²SCAN0 single point for the elastic constants, 4 runs (6 atoms, 245 k-points): 22 s to 28 min each on 16 vCPUs, summing to 29 min.", "Together these used 13 vCPU-hours."]}}